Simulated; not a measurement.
{"property": "adsorption energy", "adsorbate": "NMe2Pr", "adsorbate_name": "N,N-dimethylpropylamine", "adsorbate_formula": "C5H13N", "surface": "bare Cu(111)", "series": ["Adsorption of NMe2Pr on the metals, nitrides and oxides that meet in selective deposition, changing the surface"], "definition": "The energy of the slab with one adsorbate, less those of the relaxed clean slab and the free adsorbate, so that a negative one means binding. It has no zero-point, thermal or spin–orbit term.", "method": "Plane-wave PAW DFT, with a dipole correction and Gaussian smearing of 0.2 eV, extrapolated to none. r²SCAN+rVV10 relaxed the slabs at a cutoff of 570 eV with a shifted 2×2 mesh, and their energies are single points with a shifted 4×4 mesh. rev-vdW-DF2 and vdW-DF2 each relaxed the lowest structure and its references again, with no search of its own (so a looser form may be lower in it) and with the slab scaled to its own lattice, at 510 eV (570 for vdW-DF2). The free adsorbate is in a box, at Γ with 0.01 eV of smearing, relaxed from a conformer that the learned potential OrbMol chose. The DFT code's cutoffs are the middle of a smooth edge, and its single points have its search for lower electronic states. The slab's runs have no spin.", "slab": "The slab was cut from the bulk crystal, with 4 atomic layers. The lowest 2 are held at the bulk's places. Its cell has 64 Cu, and one adsorbate on one side, which is 1.14 per nm².", "search": "The learned potential PET-MAD with D3 and another learned potential proposed poses from 240 starts and 48 further moves. DFT took a few steps in 10 trials, and went on to relax 4. The search was for the whole molecule, and didn't look for its reactions, whose products may lie much lower. Starts were put in contact, so a barrier may lie between the gas and a structure here.", "known_errors": "Against 16 measured energies of NH₃ and small organic molecules on Cu, Ag, Au and Pt, r²SCAN+rVV10 failed our check. It missed them by 0.22 eV on average (31% of their mean), always binding too strongly, and changes between like cases by 0.22 eV (42%). The other methods' errors in the energies were 11% in rev-vdW-DF2, 34% in vdW-DF2 and 55% in RPBE (4 cases). Against the RPA on its own structures, on Cu, Ru, Mo and TiN, r²SCAN+rVV10 bound molecules more strongly by 0.42 eV on average (44%, in 38 cases), and atoms and radicals by 0.45 eV (12%, in 17). rev-vdW-DF2 did so by 21% and 13%. In 70 random cases, two searches that were at least as thorough as this one differed by over 0.05 eV in five (by up to 1.2 eV, or about 50%), and in a sixth only one of them found a minimum with the molecule whole. So a lower structure is missed in a few per cent or more. In 25 cases, 1.3 to 2 times the area moved the energy by 0.02 eV on average (1%), and 0.19 at most. On ten metallic faces two more held layers moved CO's and O's energies by 0.06 eV on average (2%), and by 0.13 at most.", "adsorption_energy_eV": {"r²SCAN+rVV10": -1.15, "rev-vdW-DF2": -0.9, "vdW-DF2": -0.67}, "agreement": "The 3 functionals agree on the sign. They span 0.48 eV, or 42% of r²SCAN+rVV10's value.", "log10_of_the_desorption_rate_per_s": {"about": "Only an estimate, which takes the binding energy for the barrier. Its prefactor of 1e16 per second is assumed, and could be off by two or three powers of ten. Each 0.1 eV of error in the energy is about another, and r²SCAN+rVV10 mostly binds too strongly, so the true rate is probably higher, and may lie outside the range. A reaction may come first.", "150 °C": {"r²SCAN+rVV10": 2, "range_over_the_functionals": [2, 8]}, "300 °C": {"r²SCAN+rVV10": 6, "range_over_the_functionals": [6, 10]}}, "in_r²SCAN+rVV10": {"geometry": {"about": "A bond here is a distance within 0.4 Å of the sum of two covalent radii, or 0.3 Å with H.", "binding": "Its N is bonded to 1 Cu of the surface.", "bonds_to_the_surface": {"adsorbate N (which had bonds to 3 C) to surface Cu": {"ang": [2.23], "bond_index_ICOBI": [0.16]}}, "height_of_its_lowest_N_over_the_outermost_Cu_ang": 2.47, "its_most_changed_bonds_free_and_adsorbed_ang": {"C–N": [[1.457, 1.485], [1.45, 1.472], [1.45, 1.472]], "C–H": [[1.094, 1.107], [1.107, 1.1], [1.109, 1.103], [1.106, 1.1]]}, "angles_free_and_adsorbed_deg": {"at its bonded N": [[110.3, 110.3, 112.1], [107.0, 107.9, 110.6]]}, "largest_move_in_the_slab_but_for_H_ang": {"Cu": 0.24}, "shortest_distance_to_its_periodic_images_ang": 3.83}, "parts_of_the_energy_eV": {"straining_the_slab": 0.13, "straining_the_adsorbate": 0.1, "between_its_periodic_images_without_the_slab": -0.01, "joining_the_two_in_those_shapes": -1.37}, "rVV10's_term_within_the_whole_eV": -0.56, "bader_charges_e": {"net_on_the_adsorbate's_atoms": 0.02, "at_its_closest_bonds_before_and_after": {"adsorbate N (which had bonds to 3 C)": [-1.03, -1.02], "surface Cu": [-0.03, 0.15]}}, "dipole_of_the_free_adsorbate_debye": 0.45, "work_function_clean_and_covered_eV": [4.93, 3.59], "d_band_centre_of_the_clean_site_from_the_fermi_level_eV": {"Cu": -2.6}, "other_relaxed_structures": [{"binding": "Its N is bonded to 1 Cu of the surface.", "closest_bonds": ["adsorbate N (which had bonds to 3 C) to surface Cu, 2.21 Å"], "energy_from_the_same_zero_eV": -1.06}, {"binding": "Its H is near enough to the surface's Cu for a long or partial bond.", "closest_bonds": ["adsorbate H (which had bonds to 1 C) to surface Cu, 1.97 Å"], "energy_from_the_same_zero_eV": -0.8}], "structure": {"about": "In Å, from the slab's nearest atom, with z along the outward normal.", "cell_ang": [[10.07, 0.0, 0.0], [-5.035, 8.721, 0.0], [0.0, 0.0, 27.0]], "adsorbate": ["C 0.81 1.49 3.44", "C -0.18 0.39 3.09", "C -1.60 0.91 3.12", "N -2.62 0.02 2.50", "C -3.94 0.54 2.88", "C -2.50 -1.35 3.02", "H 1.84 1.12 3.41", "H 0.62 1.90 4.44", "H 0.74 2.32 2.73", "H 0.06 0.00 2.09", "H -0.06 -0.45 3.77", "H -1.90 1.09 4.16", "H -1.66 1.87 2.59", "H -4.73 -0.07 2.42", "H -4.06 0.51 3.98", "H -4.05 1.57 2.54", "H -3.33 -1.95 2.64", "H -2.54 -1.35 4.12", "H -1.57 -1.81 2.69"], "nearest_atoms_of_the_slab": ["Cu 0.00 0.00 0.00", "Cu -2.53 0.01 0.26", "Cu -5.07 0.00 -0.01", "Cu -3.80 2.21 0.00", "Cu -1.28 2.21 0.00", "Cu -3.81 -2.19 0.00", "Cu -1.26 -2.19 0.00", "Cu 1.25 2.19 0.01", "Cu 2.50 0.01 0.02", "Cu 1.25 -2.18 0.02", "Cu -6.31 2.19 0.01", "Cu -0.02 4.37 0.03", "Cu -6.31 -2.18 0.03", "Cu -2.53 -4.36 0.02", "Cu -2.54 4.37 0.03", "Cu -5.05 4.37 0.03"]}}, "as_the_other_functionals_relaxed_it": {"rev-vdW-DF2": {"lattice_longer_by_percent": 1.3, "bond_from_its_N_to_Cu_ang": 2.28}, "vdW-DF2": {"lattice_longer_by_percent": 5.4, "binding": "Its N is near enough to the surface's Cu for a long or partial bond.", "distance_from_its_N_to_Cu_ang": 2.56}}, "orbital_levels_from_the_vacuum_eV": {"about": "An empty level within 1.2 eV of the vacuum is left out.", "r²SCAN+rVV10": {"free_adsorbate": {"highest_filled": -5.09}}}, "runs_below": "They are those on the slab with its adsorbate, and any that ran out of memory. The references' had like inputs, and are left out with their warnings. The first steps were stopped after six on purpose, which the DFT code can call a failure.", "run_times": ["relaxations with a learned potential, and not DFT (83 atoms): 27 s on one shared H100.", "search for poses with the learned potential PET-MAD-S 1.6.0 and D3 (83 atoms): 901 s on 16 vCPUs (AMD EPYC).", "r²SCAN+rVV10 first steps from several poses in the DFT code, 3 runs (83 atoms): 557 to 1,137 s each on 8 vCPUs (AMD EPYC).", "r²SCAN+rVV10 relaxation, 4 runs (83 atoms): 97 to 287 s each on 8 vCPUs (AMD EPYC).", "r²SCAN+rVV10 single point, 3 runs (83 atoms): 298 to 638 s each on 16 vCPUs (AMD EPYC).", "rev-vdW-DF2 relaxation (83 atoms): 368 s on 8 vCPUs (AMD EPYC).", "rev-vdW-DF2 single point (83 atoms): 120 s on 16 vCPUs (AMD EPYC).", "vdW-DF2 relaxation (83 atoms): 976 s on 8 vCPUs (AMD EPYC).", "vdW-DF2 single point (83 atoms): 148 s on 16 vCPUs (AMD EPYC)."]}